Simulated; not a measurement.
{"series": "Loss of I from MCp2I as a radical, in the gas", "what_changes": "the central atom, M", "about": "These values are gathered from the members' own records, and the series may have further members that aren't given here. A pair of members is compared in the methods that have both. The methods disagree on it if two put it in opposite orders, each by more than any stated margin, and it's otherwise too close to tell if one is within that margin. Signs are counted likewise. A percentage is null where the mean size is within the margin. Agreement between methods doesn't show that they're right.", "quantities": [{"quantity": "the reaction's enthalpy at 298 K, in kJ/mol", "methods_and_checks": ["Single points, in Gaussian bases, on PBE0-D3(BJ) structures, with shared vibrational and spin–orbit terms. CCSD(T) is in a triple-zeta basis, with MP2's correction to quadruple zeta. A member may never have been made. The check that follows covers only the members that are marked as within it. On 30 measured transition metals' bond enthalpies (nearly all to F, Cl or methyl, and none of them to Zr or Hf), ωB97M-V is off by a mean of 18 kJ/mol (4.8%), and passes the marks that were set beforehand."], "members": [{"member": "ScCp2I", "note": "ωB97M-V's reaction energy is 29 kJ/mol below CCSD(T)'s 404 (both electronic), so the main value is unsure.", "ωB97M-V": 336.1, "PBE0-D3(BJ)": 347.0, "r²SCAN-D4": 349.9, "ωB97M(2)": 364.0, "CCSD(T)": 364.7}, {"member": "YCp2I", "note": "The DFT code warned of YCp2 in CCSD(T) (large singles), so that method's value is less sure.", "ωB97M-V": 399.5, "PBE0-D3(BJ)": 398.3, "r²SCAN-D4": 395.8, "ωB97M(2)": 401.1, "CCSD(T)": 406.5}, {"member": "LaCp2I", "note": "CCSD(T) is unsure for LaCp2, whose T1 diagnostic is 0.070.", "ωB97M-V": 393.9, "PBE0-D3(BJ)": 387.1, "r²SCAN-D4": 383.6, "ωB97M(2)": 396.3, "CCSD(T)": 402.0}], "agreement": {"margin": 4.0, "all methods": {"on_each_member's_sign": {"agree": 3, "disagree": 0}, "on_each_pair's_order": {"agree": 3, "disagree": 0}}, "PBE0-D3(BJ) against ωB97M-V": {"on_each_member's_sign": {"agree": 3, "disagree": 0}, "on_each_pair's_order": {"agree": 3, "disagree": 0}, "mean_difference": 0.967, "mean_absolute_difference_as_percent_of_the_mean_size": 1.7, "mean_absolute_difference_in_changes_between_members_as_percent_of_their_mean_size": 27.9}, "r²SCAN-D4 against ωB97M-V": {"on_each_member's_sign": {"agree": 3, "disagree": 0}, "on_each_pair's_order": {"agree": 3, "disagree": 0}, "mean_difference": -0.0667, "mean_absolute_difference_as_percent_of_the_mean_size": 2.5, "mean_absolute_difference_in_changes_between_members_as_percent_of_their_mean_size": 38.0}, "ωB97M(2) against ωB97M-V": {"on_each_member's_sign": {"agree": 3, "disagree": 0}, "on_each_pair's_order": {"agree": 3, "disagree": 0}, "mean_difference": 10.6, "mean_absolute_difference_as_percent_of_the_mean_size": 2.8, "mean_absolute_difference_in_changes_between_members_as_percent_of_their_mean_size": 41.5}, "CCSD(T) against ωB97M-V": {"on_each_member's_sign": {"agree": 3, "disagree": 0}, "on_each_pair's_order": {"agree": 3, "disagree": 0}, "mean_difference": 14.6, "mean_absolute_difference_as_percent_of_the_mean_size": 3.9, "mean_absolute_difference_in_changes_between_members_as_percent_of_their_mean_size": 34.1}}}, {"quantity": "the length of the bond that breaks, in Å", "methods_and_checks": ["Relaxed in PBE0-D3(BJ), in the DFT code. On 33 measured gas-phase bond lengths, PBE0-D3(BJ) is off by a mean of 0.009 Å (0.5%), and passes the marks that were set beforehand."], "members": [{"member": "ScCp2I", "PBE0-D3(BJ)": 2.769}, {"member": "YCp2I", "PBE0-D3(BJ)": 2.894}, {"member": "LaCp2I", "PBE0-D3(BJ)": 3.041}]}]}